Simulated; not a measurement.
{"material": "amorphous SiO₂/largely crystalline HfO₂ with an oxide layer of 50% Dy and 50% Nb", "family": "dipole layers between amorphous silica and largely crystalline hafnia", "design": {"dopant": "Dy", "codopant": "Nb", "share": 50}, "added_cations_1e14_per_cm2": {"Dy": 3.63, "Nb": 3.63}, "method": "Learned potentials made this structure. NEP89 quenched the two films, and PET-MAD relaxed them, and then, with every mass set to 25 u, melted the middle of the stack at 5000 K, held it at 3200 K for 4.5 ps, cooled it to 1400 K in 9 ps and then to 100 K, and relaxed it. r²SCAN in our DFT code at 500 eV (PAW, Γ point, dipole correction) then relaxed it for up to 12 steps, towards 0.12 eV/Å. Atoms tagged 0 stayed where the potentials put them, and those tagged 2 moved as one body. The undoped stacks' and crystalline oxides' values were calculated beforehand in our DFT code, with the same PAW files. A threshold shift is the vacuum step of a blank, which is the same stack with a layer of HfO₂, less this stack's. The learned potential is poor for open 4f shells, so it melted Y in place of Dy, and only the DFT relaxation tells the two apart. There Dy is trivalent, with its 4f electrons held in the core, so their levels are left out of the gap.", "check_against_measurements": "This method missed its check: for six elements, differences between mean shifts were 0.32 V off, where 0.25 was allowed and predicting no change gives 0.44. That supports a large change's direction, and not its size. The other quantities are unchecked. Measured with Dy alone, in other stacks: about −0.25 V from a 1 nm cap, of which an unknown share reached the interface (Van Elshocht et al., Journal of Vacuum Science and Technology B 27, 209, 2009). No measured shift was compared for Nb.", "limits": "There is no silicon channel, gate metal or fixed charge, and the layer was put at the interface by hand. The potentials have no explicit long-range electrostatics. PET-MAD's energies favour large dipoles more than r²SCAN's do, so it probably exaggerates differences between layers. The slab's free faces can set its gap. The melt's height is fixed by an assumed volume for each oxide, which the added thickness mostly repeats.", "note": "This is one small glass. Its step scatters from glass to glass by 0.6 to 1.2 V, depending on the layer, so only the mean of many is a prediction. A state's shares are as our DFT code divides it among the atoms, and another division would give other shares.", "caution": "Some of these results are doubtful; see the notes after them.", "zero_of_the_shifts": "The blank only adds HfO₂ to HfO₂, which should shift nothing, yet its vacuum step lies 0.26 ± 0.05 V from that of the stack with no layer, for an unknown cause. So the zero of these shifts is unsure by about that much, and those from the blank were mostly more negative than the measured ones.", "threshold_shift_of_all_cells_V": {"mean": -0.308, "standard_error": 0.074, "cells": 126, "mean_from_the_stack_with_no_layer": -0.041}, "r2SCAN": {"vacuum_step_hafnia_less_silica_eV": -1.939, "slab_gap_eV": 3.559, "highest_filled_state_shares": {"O": 0.95, "Si": 0.03, "Hf": 0.0, "Nb": 0.0, "Dy": 0.02}, "lowest_empty_state_shares": {"O": 0.34, "Si": 0.0, "Hf": 0.07, "Nb": 0.57, "Dy": 0.01}, "threshold_shift_V": 0.355, "largest_force_left_eV_per_angstrom": 0.579, "dopants": {"Dy": {"effective_coordination_number": 5.15, "oxygen_bond_angstrom": 2.256, "share_of_its_oxygens_on_Si": 0.18, "share_of_its_oxygens_on_Hf": 0.53}, "Nb": {"effective_coordination_number": 4.46, "oxygen_bond_angstrom": 1.913, "share_of_its_oxygens_on_Si": 0.0, "share_of_its_oxygens_on_Hf": 0.68}}, "Si_O_Si_bridges": 47, "oxygens_on_one_Si": 3, "O_O_bonds": 0}, "structure_from_the_learned_potentials": {"cell_angstrom": [10.5, 10.5, 30.0], "elements": "O O Si O O O O Si O O O Si O O O Si O Si Si O O O O O O O Si O Si Si O O O Si O O Si O Si O Si O O O O Si O O Si O Si O O O O Si O O Si O O Si Si O O Si Si O Si Si O O O Hf O Hf O Hf Hf Hf Hf Hf O O O O O Hf O O O O O O O Hf O Hf O Hf O Hf O O Hf O Hf O Hf O O O Hf O O O O Hf O O O O O Hf O Hf Hf O O O Hf O Hf O O O O Hf O Hf O O O O Nb O Dy O O O Dy O Dy O O O O O O Dy O Nb O O O Nb Nb O", "tags": "011101100111100111110100110110010101000001100110000011000111101100001101111222121222221211121211222122211122121111222122121211211211111122222121111111111111111111111111", "positions_angstrom": [[8.967, 6.445, 8.502], [9.887, 10.483, 12.962], [2.199, 2.712, 11.846], [4.993, 6.845, 10.036], [9.405, 0.626, 8.388], [8.527, 6.527, 12.793], [9.338, 5.012, 10.711], [9.169, 3.607, 6.633], [5.308, 5.463, 5.674], [0.999, 3.153, 18.093], [7.722, 9.142, 12.851], [7.578, 7.661, 12.188], [4.84, 5.13, 11.858], [7.286, 8.563, 8.266], [1.901, 3.538, 7.915], [0.735, 0.371, 12.178], [8.33, 0.176, 10.807], [2.035, 4.374, 9.296], [9.579, 10.383, 9.792], [2.843, 9.409, 9.988], [4.008, 9.13, 7.755], [3.635, 4.696, 9.441], [6.119, 5.39, 8.107], [0.86, 5.498, 9.175], [9.191, 8.764, 18.278], [7.615, 1.39, 13.048], [3.455, 10.267, 8.75], [8.576, 3.896, 12.98], [3.203, 9.285, 11.556], [6.698, 5.622, 6.555], [3.082, 10.198, 5.593], [0.399, 0.375, 10.583], [2.336, 0.606, 7.926], [8.347, 0.097, 12.443], [7.866, 4.524, 6.208], [1.626, 3.695, 10.714], [9.377, 0.523, 6.761], [7.292, 7.122, 6.199], [1.704, 3.716, 6.312], [3.676, 7.601, 5.459], [1.979, 0.696, 6.332], [1.929, 9.779, 12.448], [6.0, 7.361, 12.57], [3.804, 6.419, 7.639], [4.608, 0.813, 9.273], [4.883, 3.626, 12.424], [4.538, 10.257, 11.753], [8.884, 2.026, 6.309], [8.414, 7.812, 9.176], [9.402, 3.874, 8.218], [4.685, 5.792, 8.83], [0.396, 0.261, 6.184], [3.316, 3.356, 12.849], [2.92, 1.558, 10.978], [2.661, 4.949, 5.749], [9.754, 5.168, 9.123], [0.123, 4.007, 5.951], [1.085, 1.89, 12.672], [7.537, 2.892, 13.733], [5.982, 3.477, 13.584], [7.689, 7.597, 10.596], [7.172, 8.71, 6.632], [9.428, 5.178, 12.373], [5.31, 2.455, 11.334], [8.358, 9.813, 6.263], [4.127, 9.036, 6.138], [3.829, 6.07, 6.056], [2.122, 2.226, 5.756], [4.799, 6.724, 11.652], [4.477, 1.156, 10.857], [5.762, 9.239, 5.966], [9.675, 8.794, 9.457], [7.482, 4.008, 20.973], [8.026, 3.518, 17.108], [1.917, 8.216, 18.725], [3.834, 9.436, 23.006], [0.332, 5.555, 24.486], [2.081, 1.6, 24.109], [3.897, 7.996, 18.208], [7.329, 4.192, 23.016], [5.296, 3.234, 19.759], [2.082, 6.852, 24.114], [9.072, 5.602, 22.534], [7.334, 8.0, 24.541], [9.07, 0.351, 22.523], [0.332, 7.998, 24.537], [3.667, 6.934, 20.182], [0.332, 4.189, 23.011], [7.141, 7.857, 16.438], [10.185, 6.914, 20.387], [3.84, 9.476, 20.949], [5.585, 8.322, 22.725], [9.402, 0.516, 19.79], [2.081, 5.601, 22.531], [7.686, 6.943, 20.333], [6.862, 6.473, 17.813], [7.329, 2.747, 24.539], [7.331, 9.438, 23.006], [9.078, 3.076, 22.722], [9.028, 5.206, 20.254], [9.081, 8.322, 22.722], [0.331, 9.437, 23.008], [7.326, 0.305, 24.48], [0.251, 4.217, 20.943], [9.091, 8.702, 20.193], [6.151, 10.253, 15.448], [9.077, 1.601, 24.108], [5.58, 3.075, 22.725], [1.664, 7.216, 20.457], [5.583, 5.604, 22.532], [0.653, 9.208, 20.832], [1.539, 5.512, 19.099], [5.543, 10.416, 20.045], [7.722, 2.73, 15.3], [3.833, 0.302, 24.479], [2.083, 3.072, 22.72], [0.332, 2.745, 24.532], [8.482, 1.973, 20.808], [5.579, 0.352, 22.521], [3.832, 7.996, 24.536], [7.315, 9.545, 20.9], [2.082, 8.322, 22.722], [1.33, 1.767, 20.119], [5.583, 6.851, 24.119], [6.322, 0.185, 18.082], [2.403, 0.098, 19.972], [5.58, 1.598, 24.109], [9.107, 1.469, 17.164], [3.801, 4.134, 20.967], [0.324, 0.304, 24.479], [5.632, 6.732, 20.676], [9.09, 3.021, 19.231], [2.115, 3.676, 19.902], [5.783, 5.324, 19.376], [8.492, 5.324, 18.32], [6.637, 1.649, 20.374], [7.328, 5.555, 24.496], [9.08, 6.852, 24.118], [3.828, 2.744, 24.538], [3.832, 4.188, 23.013], [2.079, 0.349, 22.526], [5.7, 8.172, 19.145], [3.832, 5.554, 24.488], [6.714, 5.014, 16.458], [10.444, 1.528, 18.428], [2.184, 4.985, 16.075], [1.984, 6.342, 14.298], [3.667, 3.63, 18.512], [4.246, 1.875, 16.198], [4.057, 6.256, 14.353], [4.564, 4.143, 16.606], [0.094, 6.775, 17.067], [5.366, 7.739, 15.102], [6.231, 3.022, 17.989], [4.107, 1.468, 20.14], [1.095, 0.042, 18.065], [3.876, 10.114, 18.528], [1.767, 8.122, 15.658], [9.859, 4.214, 16.347], [8.006, 9.913, 16.694], [0.388, 5.408, 12.999], [4.918, 0.271, 16.735], [4.103, 9.01, 16.363], [4.759, 6.537, 17.137], [3.506, 7.719, 11.995], [0.577, 8.637, 16.945], [0.743, 4.995, 17.23], [9.953, 9.49, 15.83]]}, "structure_after_r2SCAN": {"cell_angstrom": [10.5, 10.5, 30.0], "elements": "O O Si O O O O Si O O O Si O O O Si O Si Si O O O O O O O Si O Si Si O O O Si O O Si O Si O Si O O O O Si O O Si O Si O O O O Si O O Si O O Si Si O O Si Si O Si Si O O O Hf O Hf O Hf Hf Hf Hf Hf O O O O O Hf O O O O O O O Hf O Hf O Hf O Hf O O Hf O Hf O Hf O O O Hf O O O O Hf O O O O O Hf O Hf Hf O O O Hf O Hf O O O O Hf O Hf O O O O Nb O Dy O O O Dy O Dy O O O O O O Dy O Nb O O O Nb Nb O", "tags": "011101100111100111110100110110010101000001100110000011000111101100001101111222121222221211121211222122211122121111222122121211211211111122222121111111111111111111111111", "positions_angstrom": [[8.967, 6.445, 8.502], [9.876, 10.587, 12.947], [2.224, 2.723, 11.789], [4.879, 6.765, 10.124], [9.405, 0.626, 8.388], [8.441, 6.306, 12.78], [9.289, 4.908, 10.676], [9.169, 3.607, 6.633], [5.308, 5.463, 5.674], [1.122, 2.405, 17.715], [7.944, 8.955, 12.839], [7.603, 7.524, 12.15], [5.322, 4.951, 11.64], [7.286, 8.563, 8.266], [1.901, 3.538, 7.915], [0.752, 0.402, 12.166], [8.349, 0.003, 10.731], [2.039, 4.377, 9.277], [9.633, 10.332, 9.75], [2.801, 9.445, 9.975], [4.008, 9.13, 7.755], [3.632, 4.66, 9.413], [6.119, 5.39, 8.107], [0.86, 5.498, 9.175], [9.324, 8.013, 17.916], [7.419, 1.176, 12.793], [3.455, 10.267, 8.75], [8.442, 3.673, 12.892], [3.186, 9.256, 11.533], [6.698, 5.622, 6.555], [3.082, 10.198, 5.593], [0.406, 0.386, 10.572], [2.336, 0.606, 7.926], [8.363, -0.045, 12.35], [7.866, 4.524, 6.208], [1.592, 3.666, 10.668], [9.377, 0.523, 6.761], [7.292, 7.122, 6.199], [1.704, 3.716, 6.312], [3.676, 7.601, 5.459], [1.979, 0.696, 6.332], [1.932, 9.812, 12.438], [6.025, 7.357, 12.524], [3.804, 6.419, 7.639], [4.608, 0.813, 9.273], [4.979, 3.564, 12.349], [4.538, 10.204, 11.737], [8.884, 2.026, 6.309], [8.414, 7.812, 9.176], [9.402, 3.874, 8.218], [4.685, 5.792, 8.83], [0.396, 0.261, 6.184], [3.343, 3.504, 12.718], [2.973, 1.566, 10.987], [2.661, 4.949, 5.749], [9.754, 5.168, 9.123], [0.123, 4.007, 5.951], [1.141, 1.915, 12.664], [7.447, 2.598, 13.598], [5.887, 3.246, 13.684], [7.723, 7.515, 10.574], [7.172, 8.71, 6.632], [9.309, 4.961, 12.322], [5.383, 2.337, 11.352], [8.358, 9.813, 6.263], [4.127, 9.036, 6.138], [3.829, 6.07, 6.056], [2.122, 2.226, 5.756], [4.713, 6.548, 11.823], [4.508, 1.091, 10.86], [5.762, 9.239, 5.966], [9.727, 8.749, 9.4], [7.538, 3.267, 20.588], [8.152, 2.843, 16.867], [1.998, 7.518, 18.428], [3.888, 8.674, 22.632], [0.386, 4.792, 24.112], [2.135, 0.837, 23.735], [3.937, 7.272, 17.761], [7.383, 3.43, 22.642], [5.403, 2.472, 19.449], [2.136, 6.089, 23.74], [9.126, 4.84, 22.16], [7.388, 7.238, 24.167], [9.123, -0.411, 22.149], [0.385, 7.235, 24.163], [3.729, 6.171, 19.807], [0.385, 3.426, 22.637], [7.285, 7.165, 16.123], [10.26, 6.172, 20.057], [3.907, 8.709, 20.582], [5.638, 7.559, 22.351], [9.483, -0.23, 19.405], [2.134, 4.839, 22.157], [7.736, 6.203, 19.859], [6.99, 5.812, 17.525], [7.383, 1.985, 24.165], [7.385, 8.676, 22.632], [9.132, 2.313, 22.348], [9.117, 4.468, 19.899], [9.134, 7.559, 22.348], [0.384, 8.675, 22.634], [7.38, -0.457, 24.106], [0.312, 3.443, 20.574], [9.173, 7.957, 19.83], [6.28, 9.543, 15.119], [9.131, 0.839, 23.734], [5.634, 2.313, 22.351], [1.75, 6.454, 20.119], [5.637, 4.842, 22.158], [0.71, 8.473, 20.478], [1.626, 4.764, 18.741], [5.625, 9.65, 19.676], [7.76, 2.125, 15.086], [3.887, -0.46, 24.105], [2.137, 2.31, 22.346], [0.386, 1.983, 24.158], [8.583, 1.212, 20.435], [5.632, -0.41, 22.147], [3.886, 7.234, 24.162], [7.381, 8.764, 20.531], [2.136, 7.56, 22.348], [1.436, 1.011, 19.741], [5.637, 6.089, 23.745], [6.452, -0.581, 17.751], [2.478, -0.677, 19.605], [5.633, 0.836, 23.735], [9.247, 0.728, 16.778], [3.88, 3.389, 20.607], [0.377, -0.458, 24.105], [5.66, 5.968, 20.293], [9.183, 2.276, 18.859], [2.212, 2.921, 19.523], [5.833, 4.583, 18.975], [8.644, 4.633, 17.973], [6.746, 0.875, 20.044], [7.382, 4.793, 24.122], [9.134, 6.09, 23.744], [3.882, 1.982, 24.164], [3.886, 3.426, 22.639], [2.132, -0.413, 22.152], [5.727, 7.396, 18.741], [3.885, 4.792, 24.114], [6.837, 4.311, 16.235], [10.563, 0.804, 18.043], [2.361, 4.315, 15.683], [2.081, 5.735, 13.994], [3.768, 2.857, 18.179], [4.377, 1.171, 15.847], [4.136, 6.023, 13.449], [4.781, 3.348, 16.325], [0.191, 6.005, 16.683], [5.53, 7.182, 14.792], [6.33, 2.252, 17.682], [4.216, 0.709, 19.781], [1.186, -0.701, 17.698], [3.968, 9.373, 18.167], [1.984, 7.352, 15.524], [9.996, 3.453, 16.009], [8.139, 9.204, 16.303], [0.281, 5.109, 12.951], [5.047, -0.413, 16.407], [4.215, 8.37, 15.997], [4.835, 5.864, 16.631], [3.455, 7.722, 11.916], [0.666, 7.895, 16.665], [0.884, 4.264, 16.83], [10.124, 8.746, 15.486]]}, "notes_on_the_results": {"known_limit": "Where our DFT code holds a lanthanide's 4f shell in the core, it uses pslibrary's PAW files with an added f projector. That projector was set by agreement with VASP, so a repeat in VASP isn't wholly independent. "}, "run_times": ["melt and quench of 2 cells with the learned potential PET-MAD, 64 runs (168 atoms): 1,987 to 5,715 s each on 4 vCPUs (AMD EPYC, Intel Xeon).", "r²SCAN relaxation in our DFT code, 127 runs (168 atoms): 121 to 622 s each on 16 vCPUs (AMD EPYC, Intel Xeon).", "HSE06 single point in our DFT code, 4 runs (168 atoms): 424 to 1,151 s each on 16 vCPUs (AMD EPYC, Intel Xeon)."]}